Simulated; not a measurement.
{"formula": "Ag2CrV2S6", "space_group": "C2/m", "property": "magnetocrystalline anisotropy and orbital moments", "method": {"name": "r²SCAN with spin–orbit coupling, in the projected form, by second variation, without the spins' canting", "program": "dft", "known_error": "Our tests hardly cover such a crystal, and so don't give its error. r²SCAN has no unique form for spins that can tilt. On 60 random magnets with small cells, in the DFT code but with older PAW data and coarser k-meshes, the spin–orbit part in its multicollinear form, which we trust less, differed from the projected form's by a median of 21%, and had the other sign for 6."}, "notes": ["The anisotropy is for 0 K, and includes the dipolar energy. We haven't tested the orbital moments against measurements.", "An element's sites are numbered as they come in the structure.", "The remaining notes are on the crystal's structure and ground state.", "r²SCAN can choose the wrong magnetic order, or give one to a crystal that really has none."], "caution": "Some of these results are doubtful; see the notes after them.", "structure": {"cell": {"a": 5.839, "b": 10.261, "c": 7.54, "beta": 104.27}, "sites": [["Ag", "4g", 0, 0.1646, 0], ["Cr", "2c", 0, 0, 0.5], ["V", "4h", 0, 0.3583, 0.5], ["S", "4i", 0.3922, 0, 0.703], ["S", "8j", 0.1058, 0.1708, 0.3228]], "relaxed_in": "r²SCAN", "starting_structure": "a calculated one from the Alexandria database"}, "values": {"anisotropy_constant_MJ_per_m3": 0.057, "anisotropy_energy_meV_per_magnetic_atom": 0.026, "easy_axis": "[1 0 0.15]", "hard_axis": "b", "direction_is_clear_of_the_known_error": false, "orbital_moments_μB": {"spins along [1 0 0.15]": {"Cr": -0.016, "V": -0.022}, "spins along [0.07 0 1]": {"Cr": -0.012, "V": -0.021}}}, "ground_state": {"method": "r²SCAN", "program": "dft", "energy_above_hull_meV_per_atom": 34, "magnetic_order": "antiferromagnetic"}, "notes_on_the_results": {"notes": ["In the calculated order, spins are parallel out to 2.91 Å, and opposed in all of the Cr–V pairs at 3.26 Å and in all of the V–V pairs at 3.67 Å. The real crystal's pattern can be another.", "These values may be far off, even in sign, since it is an insulator whose V has 1 of one spin's d orbitals, and none of the other's, over 80% full.", "Spin–orbit coupling is added to the collinear state by second variation. In r²SCAN the spin moments within atomic spheres are Cr ±2.51, V ±1.31, S1 ±0.06 μB. The magnetic atoms are taken to be those of Cr and V. Without spin–orbit coupling, and on a rough k-mesh, the gap is about 0.2 eV.", "The easiest direction comes out as [1 0 0.15]. Spins along [0.07 0 1] cost 0.0261 meV per magnetic atom more, and along b, the hardest, 0.0285. The barrier between the first two is K = 0.057 MJ/m³. K is less than semilocal functionals usually miss by in an insulator, so which direction is easier isn't settled.", "In meV per magnetic atom, the energy along [0.07 0 1] less that along [1 0 0.15] is made of +0.044 from spin–orbit coupling in second variation and −0.018 from the dipolar fields between the atoms (without a sample's shape). Half the change in each element's spin–orbit energy is Ag +0.005, Cr +0.025, V +0.003, S +0.010. That splits what two elements cause together equally between them, and would add up to the first part if second order were exact.", "Orbital moments are means over a site's atoms, projected on orthogonalised (Löwdin) atomic orbitals, in second variation, and positive where parallel to the atom's spin.", "The dipolar part is summed over the spin density of the run without spin–orbit coupling. It leaves out each atom's field on itself, taking an atom to be all the points that lie nearest to it.", "In its projected form, r²SCAN sees the spin density only along the direction that is being tested, so a tilt of the spins away from that direction has no exchange field. Symmetry lets the spins cant when they lie along some of these directions. The projected form leaves out the energy of that canting, which can exceed the whole anisotropy, and reverse its sign. Second variation in the multicollinear form, which includes canting but can also give an ion a false anisotropy, above all one of spin ½, would make the whole energy along [0.07 0 1] less that along [1 0 0.15] +0.0110 meV per magnetic atom, in place of +0.0261.", "The finest k-mesh has 320 points, with a smearing of 0.05 eV. The directions are compared by their free energies at that smearing. The PAW data and the cutoff, of 528 eV, are the defaults of the DFT code.", "The remaining notes are on the crystal's structure and ground state.", "Calculated moments can open a gap as narrow as this crystal's in one that is really a metal, as r²SCAN's do in TaSe₂, though a real gap may also be wider."]}, "run_times": {"this_property": ["r²SCAN single point (22 atoms, 40 k-points, spin-polarised): 14 s on 8 vCPUs (Intel Xeon).", "NumPy and SciPy, dipolar sum over the spin density: 7 s on 8 vCPUs (Intel Xeon).", "r²SCAN single point with force-theorem magnetic anisotropy, continued from the converged state, 3 runs (22 atoms, 40 k-points, spin-polarised): from 59 s to 4.3 min (320-point k-mesh for the non-self-consistent bands) on 8 vCPUs (Intel Xeon), summing to 8.5 min.", "Together these used 71 vCPU-minutes."]}}